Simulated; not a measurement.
{"film": "Rh", "face": "Rh(100)", "precursor": "Rh(CH2CHCH2)3", "co_reactants": ["CH3OH"], "about": "A calculated cycle of thermal atomic layer deposition (ALD), in growth on one face of the film itself, so it says nothing of nucleation on another material. Its values are calculated, and use a measurement only where they say so. The precursor and the process may never have been tried, and volatility wasn't calculated. * marks an adsorbed species, (g) a gas and (s) a solid. Formulas show which atoms are joined, and no multiple bonds.", "caveat": "In rev-vdW-DF2's tests of this slab with Cl, CO and an adatom, a finer k-mesh than the energies' moved an energy of adsorption by up to 0.01 eV (0.6%), a wider cell (where the site was the same) by 0.007 eV (0.4%), and more held layers by 0.02 eV (1.1%), where the percentages are of those energies' mean size.", "series": ["Thermal ALD on Rh(100) with CH3OH, in which the metal's precursor changes", "Thermal ALD on Rh(100) from Rh(CH2CHCH2)3, in which the co-reactant changes", "Thermal ALD from Rh(CH2CHCH2)3 and CH3OH, in which the film or its face changes"], "conditions": "Rh(CH2CHCH2)3 at 10 Pa for 2 s, then CH3OH at 100 Pa for 10 s, each followed by 5 s in vacuum.", "method": {"slab": "The slab was cut from the crystal at rev-vdW-DF2's lattice (a = 3.811 Å), and is 7.6 Å thick, with its lowest 60% of atoms held. In rev-vdW-DF2 its surface energy is 14% above that of the lowest face that was tried, (111).", "dft": "Plane-wave PAW DFT in our DFT code. Each adsorbed fragment and each step was calculated alone on a slab about 11 to 14 Å wide. Learned potentials proposed poses and paths, and rev-vdW-DF2 gave the structures and the adsorbates' harmonic vibrations. r²SCAN+rVV10, optB88-vdW and RPBE are single points on those. optB88-vdW is close kin to rev-vdW-DF2, so their agreement shows little. RPBE has no dispersion, and can leave a molecule unbound on those structures, which acts as a false barrier to its landing, so its kinetics means little for bulky precursors.", "network": "The steps were listed by rule: the loss of each ligand, the scissions of small fragments, chosen transfers of H and of ligands, and the ways to volatile products. A step outside that list may be faster. A metal complex or silane that any of our cycles doses is taken only in the pose in which it lands, even where a step makes it on the face. Some have a form that is lower by 0.2 to about 2 eV, so such a step can be far too slow. A larger ligand breaks down only by the one or two routes that a rough search with the learned potential PET-MAD found easiest, and takes H in one order. That choice matters: for one Ru precursor, adding other cycles' carbon fragments cut the growth 7 to 600 times, and the precursor's own deposition thousands of times.", "rates": "Harmonic transition-state theory, on the adsorbates' own modes less a saddle's lowest, with those under 50 cm⁻¹ raised to that, and ideal gases with their full entropy. There's no tunnelling, and equivalent paths count once. Diffusion and a molecule's landing in its adsorbed state are assumed to have no barrier. An atom joins or leaves a solid, with no barrier, as a bare adatom. On a flat face a lone one usually lies well above the solid, so the last ligand may leave more easily at a real step or island. A metal atom can also do so with one of the face's O, as at a kink, and in a further run with one halogen. Either can give etching, which may or may not be real. Where DFT's layers of a compound film's own elements, or of Al or Zn, gather into islands, atoms also pass straight between those and the solids, which can speed etching as well as growth, though a step's values are a lone adatom's. Other atoms first have to leave theirs.", "simulation": "Our own mean-field rate equations, with 15 sites a nm² and nothing fitted to measurements, ran from the clean face for up to 100 cycles. Residues can go on building up for thousands, so even a growth that isn't marked as still changing may later fall, or stop. By-products never return, one with a metal, Si or B but no C or H leaves no faster than its vapour pressure in that functional allows (where it isn't also a reactant, and the calculated solids and 100 Pa of O2 can make it up; RPBE's is often many powers of ten above the others', and can give false etching), and the face keeps its structure. In a cycle, residues stay on top and block the face, and a solid that their chemical potentials favour is only noted. The precursor was also run by itself, on the steps that all its cycles on this face share, and once more with its metal's carbides, nitrides, oxides and phosphides free to grow and one atomic layer of the film within reach. Any carbon of its own can also become graphite, with no barrier, in a third such run, and in no other. In those three its own O, and its N except on a nitride, are crowded as its other fragments are. No other solid has a surface of its own, so the model can miss the growth of an oxide that ends a real window. The cycles ended sooner only where they repeated exactly, or were very slow to integrate. Any others are marked as still changing if their deposit varied by over 5% plus 0.005 atoms a nm² in the last 30, unless they swing. A swing's mean can depend on the time steps. Bare foreign adatoms that are under 1e-20 a site name no solid, unless the face also holds islands of them, or bare carbon chains.", "crowding": "A fragment's binding weakens as in DFT's layers of it, or of one with the same two or more atoms other than H, and steeply beyond the densest, which a small cell can make too sharp for a large ligand. Any other, and NH3, is raised by the layer's spreading pressure times its van der Waals footprint, and if it's volatile by at most its binding. Any attraction in DFT's layers is left out, unless single atoms gather into islands. A gas with a calculated vapour pressure counts as volatile above 1e-4 Pa, a sharp switch that can itself start or stop the growth. Only this cycle's own layers lend their curves, so another cycle on this face may crowd the same fragment differently. A molecule that may lie on top of the layer takes almost no room, so one that evaporates slowly can pile up past a layer. A metal complex's saddle is raised as its reactants are, and any other by the mean of its two sides. There are no hydrogen bonds between unlike species, so NH3 and H2O are hindered too much. In 5678 of our rev-vdW-DF2 calculations of a fragment or a saddle in a layer of another, made after this rule was chosen, the mean rise was 0.52 eV, and 0.80 eV by this rule, whose mean error was 0.50 eV (77% of the rises' mean size). 40% of those layers were of O, CO, Cl or F, and 75% on pure metals. A full layer can jam, since a step's products need their whole size in it, which can give a false lack of growth. Growth can be very sensitive to those sizes: making one residue 7% smaller cut one cycle's a hundredfold, and giving fragments that differ only in H their own sizes, in place of one, moved some onsets by over 200 K, in several functionals alike. The model also assumes that H crowds only H, that bare metal atoms crowd only each other, that a co-reactant's own O, N, halogen, Si, B, Al or Zn species crowd only each other (but for O beside a halide or oxide precursor), and that all the rest crowd each other. In DFT's layers those groups do crowd each other. The assumption stands in for a real layer's defects and for reactions on top of it, so the groups' amounts can add up to more than a real face holds. One further run has a single group. Where a layer was calculated in two cells, and its lone fragment binds more strongly in the wider one than in the narrower, that gain is left out, as is any smaller repulsion."}, "checks_against_measurements": ["This model missed our pass mark against published processes (70% of each outcome right, and temperatures within 50 K, better than guessing their median and 75% in order). So did an earlier version, whose cases guided its changes. It ran at its own doses, on flat faces, and is fitted to no case, but wasn't built blind to any. Growth counted, self-limited or not, at any temperature that the paper tried, unless one foreign solid stayed favoured. The figures are rev-vdW-DF2's. Its new cases are too few for a pass. Of 6 processes that grew the metal, it grew it in 3, but all of those are just old cases with one more dose. In 6 that grew an oxide or a nitride, it grew no metal, but nothing else either. For 7 precursors, its temperatures of decomposition were a mean 219 K from the published ones (42% of the absolute temperature; +162 K with its sign), or 120 K (23%; +40 K) if their carbon can become graphite, against 85 K for guessing their median. Many of the published ones are only upper bounds, and one is disputed. On the old cases, which are no test of the changes, it grew the metal in 19 of the 24 that did (RPBE in 4, and rev-vdW-DF2 in 2 if every adsorbate crowds every other), and wrongly in 3 of the 11 that didn't. It was off by 78 K (16%; +58 K) in 18 lowest reported temperatures of growth, against 47 K for guessing, and by 267 K (50%; +255 K) in 8 of decomposition, or 126 K (24%; +37 K) with graphite, against 86 K. Temperatures outside 50 to 650 °C count as those ends, and without graphite 9 of the 15 precursors didn't decompose below 650 °C. Most of the processes that grew the metal burn the ligands of Ru, Rh or Ir, and none confirms the model's growth from a chloride, or of a silicide or an aluminide.", "The model also missed our pass mark on published processes for Co, Cu, Ni, Pt, W and four nitrides, with no silicide or aluminide among them. They were listed beforehand, but the model was then changed after runs on closely related cycles, and a few weren't calculated. In rev-vdW-DF2 it grew the metal in 13 of 15 that did (7 if every adsorbate crowds every other, and 4 in RPBE), though two of those were only a Cu precursor's own decomposition. The count stayed at 13 until more of nitrogen's steps were added, which made it 14, but that came after these results had been seen, so the gain is no test. It grew the metal in just 2 of 12 more that had been set aside as poorer tests. It grew a conducting nitride in 2 of 10 that did, and only from 450 °C. Of 28 that gave an oxide, another nitride or nothing, it wrongly grew the conductor in 11 (4 with that crowding), and nothing in 14. With O₂ or O₃ as the only co-reactant, all 12 processes of Co, Cu, Ni and W really gave oxides, but it gave the metal in 7. It was off by a mean 122 K (23% of the absolute temperature; +89 K with its sign) in 11 lowest reported temperatures of growth, most of all on the nitrides, against 79 K for guessing their median. In 11 temperatures of decomposition, many only bounds and none on Cu or Ni, it was off by 264 K (51%; +264 K), or 135 K (26%; +84 K) with graphite, against 66 K. Those figures count as 650 °C the 2 that didn't grow below that, and the 7 that didn't decompose (1 with graphite).", "Against the tabulated enthalpies of 26 whole reactions of 12 precursors (halides, carbonyls and RuO₄), for each molecule of precursor, the mean absolute error was 1.57 eV (47% of the mean size) in rev-vdW-DF2, 1.59 (47%) in r²SCAN+rVV10, 1.94 (57%) in optB88-vdW and 1.76 (52%) in RPBE. Every one was too far uphill in every method, so the methods' spread doesn't show this error. VASP repeated three of them in all but RPBE, and was a further 0.05 to 0.36 eV uphill (2% to 13% of the error). In rev-vdW-DF2, 93 differences between them of over 0.3 eV (5.1 on average) were 15% off, and 95% had the right sign. So rev-vdW-DF2 missed our pass mark (0.5 eV and 15%). For 3 that burn two precursors' ligands, the mean absolute error was 5.53 eV (8.9% of the mean size) in rev-vdW-DF2, 4.46 (7.1%) in r²SCAN+rVV10, 5.67 (9.1%) in optB88-vdW and 4.88 (7.8%) in RPBE. So rev-vdW-DF2 missed our pass mark (the same).", "Against 15 barriers of small molecules on Ru, Rh, Ir and NiAl, derived from measurements (three are those of functionals that match molecular beams, one of them RPBE), the mean absolute error was 0.41 eV (46% of the mean size) in rev-vdW-DF2, 0.50 (55%) in r²SCAN+rVV10, 0.35 (39%) in optB88-vdW and 0.16 (18%) in RPBE. On average rev-vdW-DF2 put the 7 from the gas 0.56 eV (77%) too low, the 5 splittings on the surface 0.29 eV (31%) too low and the 3 recombinations 0.28 eV (22%) too high. In rev-vdW-DF2, 29 differences between them of over 0.2 eV (0.87 on average) were 58% off, and 86% had the right sign. So rev-vdW-DF2 missed our pass mark (0.2 eV and 25%, with differences under 50% off and 85% right in sign). RPBE met it. Trends between faces are barely tested. No measured case had a halogen, a precursor or a large ligand, or was on Mo or a silicide.", "Against 9 binding energies of H, O and small molecules on Ru, Rh and Ir, derived from measurements, the mean absolute error was 0.33 eV (29% of the mean size) in rev-vdW-DF2, 0.49 (43%) in r²SCAN+rVV10, 0.33 (29%) in optB88-vdW and 0.29 (25%) in RPBE. In rev-vdW-DF2, all of them were too strong. RPBE's error is mostly that of NH₃ and two alkanes, which it binds too weakly or not at all. In rev-vdW-DF2, 7 differences between them of over 0.2 eV (0.61 on average) were 25% off, and 100% had the right sign. So rev-vdW-DF2 missed our pass mark (0.2 eV and 25%, with differences under 50% off and 85% right in sign). Trends between faces are barely tested. No measured case had a halogen, a precursor or a large ligand, or was on Mo or a compound."], "this_network": {"fragments": 47, "steps": {"with a saddle": 74, "with no saddle on their lowest proposed path": 1}, "layers": 11}, "how_steps_are_given": "Each functional's list is the reaction energy and the barrier (electronic, in eV), and log10 of the rate constant per second at 200, 300 and 400 °C. All are for the bare face, and count from reactants that lie apart, so crowding changes them. A rate is the constant times each reactant's coverage, and a landing's is for one site at its dose's pressure. The bonds and the prefactor are rev-vdW-DF2's, and the prefactor goes with the electronic barrier at 300 °C. The lists of fastest steps rank only scissions, chosen transfers and desorption, and not additions or most other reverse steps, which may be faster.", "cycle": {"simulation": "rev-vdW-DF2's at 400 °C", "outcome": "no growth of Rh, with solid C favoured", "route": "A closed route for one unit of film, which doesn't run at any useful rate. It's pieced together from the commonest steps in any of that simulation's cycles, with a preference for taking up a co-reactant and for ordinary by-products.", "net": {"reaction": "Rh(CH2CHCH2)3(g) + 3/2 CH3OH(g) → Rh(s) + 3 CH3CHCH2(g) + 3/2 HCHO(g)", "electronic energy, and free energy at 200, 300 and 400 °C with each gas at 1 bar, in eV": {"rev-vdW-DF2": [-0.2, -2.13, -2.49, -2.85], "r²SCAN+rVV10": [0.01, -1.92, -2.28, -2.64], "optB88-vdW": [-0.29, -2.22, -2.58, -2.94], "RPBE": [-0.76, -2.69, -3.06, -3.41]}, "agreement": "The functionals agree on the sign at 300 °C, where they differ by up to 0.78 eV, or 30% of its mean size.", "by_other_methods": {"about": "Enthalpy at 298 K, partly from measurement. The gases and the solid's free atoms are in each method, in Gaussians, with rev-vdW-DF2's vibrations. The atoms condense by their elements' measured enthalpies of sublimation (CRC Handbook, 2000), and a compound forms from its elements in rev-vdW-DF2. It has no spin–orbit coupling, whose lowering of a heavy atom would put deposition further downhill. No rate or simulation uses it. Against the tabulated enthalpies of 12 reductions of gaseous halides and oxides by H₂, the mean absolute error was 0.46 eV (20% of the mean size) in ωB97M-V, 0.55 (23%) in ωB97M(2) and 0.35 (15%) in CCSD(T). So ωB97M-V missed our pass mark (0.5 eV and 15%). On the 26 reactions by which the slabs' methods were checked, the mean absolute error was 0.72 eV (21% of the mean size) in ωB97M-V, 0.85 (25%) in ωB97M(2) and 0.32 (9.4%) in CCSD(T). On the 3 that burn ligands, the mean absolute error was 1.68 eV (2.7% of the mean size) in ωB97M-V, 1.68 (2.7%) in ωB97M(2) and 0.32 (2.1%) in CCSD(T) (on the 1 that gave a value). No scored case had Rh or Ir.", "enthalpy_at_25_°C_eV": {"CCSD(T)": -0.51, "ωB97M-V": -1.04, "ωB97M(2)": -0.28}}}, "doses": [{"dose": "Rh(CH2CHCH2)3", "sum": "Rh(CH2CHCH2)3(g) + 3 CHC* → Rh(s) + 3 CH3CHCH2(g) + 6 C*", "steps": [{"step": "Rh(CH2CHCH2)3(g) → Rh(CH2CHCH2)3*", "rev-vdW-DF2": [-4.21, 0.0, 3.7, 3.7, 3.7], "r²SCAN+rVV10": [-4.93, 0.0, 3.7, 3.7, 3.7], "optB88-vdW": [-4.09, 0.0, 3.7, 3.7, 3.7], "RPBE": [-1.49, 0.0, 3.7, 3.7, 3.7]}, {"step": "Rh(CH2CHCH2)3* → Rh(CH2CHCH2)2* + CH2CHCH2*, with no saddle by assumption", "note": "Many starts of Rh(CH2CHCH2)3* fell apart as they relaxed on the learned potential PET-MAD, so the simulation lets it split and rejoin with no saddle, beside any path that has one. DFT didn't test that.", "reaction_energy_eV": {"rev-vdW-DF2": -0.74, "r²SCAN+rVV10": -0.87, "optB88-vdW": -0.69, "RPBE": -0.81}}, {"step": "Rh(CH2CHCH2)2* → Rh(CH2CHCH2)* + CH2CHCH2*", "rev-vdW-DF2": [-0.07, 0.28, 10.0, 10.5, 10.9], "r²SCAN+rVV10": [-0.03, 0.33, 9.5, 10.1, 10.5], "optB88-vdW": [-0.14, 0.23, 10.5, 11.0, 11.3], "RPBE": [-0.14, 0.25, 10.3, 10.8, 11.1], "bonds_at_the_saddle": "Rh–C 3.08 Å", "log10_prefactor": 13.0}, {"step": "Rh(CH2CHCH2)* → Rh* + CH2CHCH2*", "rev-vdW-DF2": [-0.09, 0.22, 10.6, 11.0, 11.3], "r²SCAN+rVV10": [-0.12, 0.18, 11.0, 11.3, 11.5], "optB88-vdW": [-0.08, 0.24, 10.4, 10.8, 11.1], "RPBE": [-0.03, 0.35, 9.2, 9.8, 10.3], "bonds_at_the_saddle": "Rh–C 3.46 Å", "log10_prefactor": 12.9}, {"step": "CHC* → C2* + H*", "times": "3", "rev-vdW-DF2": [0.84, 1.5, -1.5, 1.1, 2.9], "r²SCAN+rVV10": [0.73, 1.49, -1.4, 1.2, 3.0], "optB88-vdW": [0.82, 1.49, -1.4, 1.1, 3.0], "RPBE": [0.9, 1.55, -2.1, 0.6, 2.5], "bonds_at_the_saddle": "C–H 1.63 Å", "log10_prefactor": 14.3}, {"step": "CH2CHCH2* + H* → CH3CHCH2*", "times": "3", "rev-vdW-DF2": [0.42, 0.64, 5.5, 6.8, 7.7], "r²SCAN+rVV10": [0.54, 0.73, 4.6, 6.1, 7.1], "optB88-vdW": [0.34, 0.63, 5.7, 6.9, 7.8], "RPBE": [0.22, 0.53, 6.8, 7.8, 8.6], "bonds_at_the_saddle": "C–H 1.38 Å", "log10_prefactor": 12.5}, {"step": "CH3CHCH2* → CH3CHCH2(g)", "times": "3", "rev-vdW-DF2": [1.43, 1.43, 2.0, 4.6, 6.4], "r²SCAN+rVV10": [1.71, 1.71, -0.9, 2.2, 4.4], "optB88-vdW": [1.41, 1.41, 2.3, 4.8, 6.6], "RPBE": [0.4, 0.4, 13.0, 13.1, 13.1], "log10_prefactor": 17.2}, {"step": "C2* → 2 C*", "times": "3", "rev-vdW-DF2": [-1.88, 0.79, 4.3, 5.7, 6.7], "r²SCAN+rVV10": [-2.01, 0.79, 4.3, 5.7, 6.7], "optB88-vdW": [-1.68, 0.91, 3.0, 4.6, 5.8], "RPBE": [-1.75, 0.85, 3.7, 5.2, 6.3], "bonds_at_the_saddle": "C–C 1.80 Å", "log10_prefactor": 12.7}, {"step": "Rh* → Rh(s)", "reaction_energy_eV": {"rev-vdW-DF2": -0.83, "r²SCAN+rVV10": -0.84, "optB88-vdW": -0.76, "RPBE": -0.67}}]}, {"dose": "CH3OH", "sum": "3/2 CH3OH(g) + 6 C* → 3/2 HCHO(g) + 3 CHC*", "steps": [{"step": "CH3OH(g) → CH3OH*", "times": "3/2", "rev-vdW-DF2": [-0.67, 0.0, 5.2, 5.1, 5.1], "r²SCAN+rVV10": [-0.83, 0.0, 5.2, 5.1, 5.1], "optB88-vdW": [-0.71, 0.0, 5.2, 5.1, 5.1], "RPBE": [-0.08, 0.0, 2.6, 2.7, 2.8]}, {"step": "CH3OH* → CH3O* + H*", "times": "3/2", "rev-vdW-DF2": [-0.36, 0.46, 9.4, 9.9, 10.3], "r²SCAN+rVV10": [-0.49, 0.46, 9.4, 9.9, 10.3], "optB88-vdW": [-0.35, 0.52, 8.9, 9.5, 9.9], "RPBE": [-0.13, 0.68, 7.1, 8.0, 8.6], "bonds_at_the_saddle": "O–H 1.33 Å", "log10_prefactor": 14.0}, {"step": "CH3O* → HCHO* + H*", "times": "3/2", "rev-vdW-DF2": [-0.36, 0.51, 8.5, 9.2, 9.7], "r²SCAN+rVV10": [-0.49, 0.47, 8.9, 9.5, 10.0], "optB88-vdW": [-0.22, 0.6, 7.6, 8.4, 9.1], "RPBE": [-0.09, 0.67, 6.8, 7.8, 8.5], "bonds_at_the_saddle": "C–H 1.60 Å", "log10_prefactor": 13.7}, {"step": "HCHO* → HCHO(g)", "times": "3/2", "rev-vdW-DF2": [1.52, 1.52, 1.5, 4.2, 6.1], "r²SCAN+rVV10": [1.85, 1.85, -2.1, 1.3, 3.6], "optB88-vdW": [1.44, 1.44, 2.3, 4.9, 6.7], "RPBE": [0.63, 0.63, 10.9, 12.0, 12.7], "log10_prefactor": 17.6}, {"step": "2 C* → C2*", "times": "3", "rev-vdW-DF2": [1.88, 2.67, -15.5, -10.6, -7.1], "r²SCAN+rVV10": [2.01, 2.8, -16.9, -11.7, -8.0], "optB88-vdW": [1.68, 2.59, -14.7, -9.9, -6.5], "RPBE": [1.75, 2.6, -14.7, -9.9, -6.5], "bonds_at_the_saddle": "C–C 1.80 Å", "log10_prefactor": 12.9}, {"step": "C2* + H* → CHC*", "times": "3", "rev-vdW-DF2": [-0.84, 0.66, 5.7, 6.9, 7.8], "r²SCAN+rVV10": [-0.73, 0.76, 4.6, 6.1, 7.1], "optB88-vdW": [-0.82, 0.67, 5.6, 6.8, 7.7], "RPBE": [-0.9, 0.65, 5.8, 7.0, 7.8], "bonds_at_the_saddle": "C–H 1.63 Å", "log10_prefactor": 12.7}]}]}, "competing_reactions": {"fastest_steps_of_each_reactant_and_ligand": {"Rh(CH2CHCH2)3*": [{"step": "Rh(CH2CHCH2)3* → Rh(CH2CHCH2)2* + CH2CHCH2*", "rev-vdW-DF2": [-0.74, 0.0, 13.0, 13.1, 13.1], "r²SCAN+rVV10": [-0.87, 0.0, 13.0, 13.1, 13.1], "optB88-vdW": [-0.69, 0.04, 12.6, 12.6, 12.6], "RPBE": [-0.81, 0.1, 11.9, 12.0, 12.1], "bonds_at_the_saddle": "Rh–C 2.43 Å", "log10_prefactor": 13.1}, {"step": "Rh(CH2CHCH2)3* → Rh(CH2CHCH2)2(CH2CHCH)* + H*", "rev-vdW-DF2": [-0.49, 0.24, 11.5, 11.8, 12.0], "r²SCAN+rVV10": [-0.62, 0.24, 11.5, 11.8, 12.1], "optB88-vdW": [-0.44, 0.27, 11.2, 11.6, 11.8], "RPBE": [-0.33, 0.27, 11.2, 11.6, 11.8], "bonds_at_the_saddle": "C–H 1.59 Å", "log10_prefactor": 13.9}, {"step": "Rh(CH2CHCH2)3* + H* → Rh(CH2CHCH2)2* + CH3CHCH2*", "note": "Its top is the highest of several saddles.", "rev-vdW-DF2": [-0.32, 1.1, 0.6, 2.7, 4.2], "r²SCAN+rVV10": [-0.33, 1.15, 0.1, 2.3, 3.9], "optB88-vdW": [-0.35, 1.15, 0.1, 2.3, 3.9], "RPBE": [-0.59, 1.08, 0.9, 2.9, 4.4], "bonds_at_the_saddle": "Rh–C 2.22 Å, C–H 1.26 Å", "log10_prefactor": 12.5}, {"step": "Rh(CH2CHCH2)3* → Rh(CH2CHCH2)3(g)", "rev-vdW-DF2": [4.21, 4.21, -27.8, -19.8, -14.2], "r²SCAN+rVV10": [4.93, 4.93, -35.5, -26.1, -19.6], "optB88-vdW": [4.09, 4.09, -26.5, -18.7, -13.3], "RPBE": [1.49, 1.49, 1.2, 4.1, 6.2], "log10_prefactor": 17.2}], "CH3OH*": [{"step": "CH3OH* → CH3OH(g)", "rev-vdW-DF2": [0.67, 0.67, 9.3, 10.3, 11.1], "r²SCAN+rVV10": [0.83, 0.83, 7.6, 9.0, 9.9], "optB88-vdW": [0.71, 0.71, 8.9, 10.0, 10.7], "RPBE": [0.08, 0.08, 13.0, 13.1, 13.1], "log10_prefactor": 16.2}, {"step": "CH3OH* → CH3O* + H*", "values": "as above"}, {"step": "CH3OH* → CH2OH* + H*", "rev-vdW-DF2": [-0.23, 0.48, 8.1, 8.7, 9.1], "r²SCAN+rVV10": [-0.34, 0.43, 8.6, 9.1, 9.5], "optB88-vdW": [-0.16, 0.58, 7.0, 7.8, 8.4], "RPBE": [0.04, 0.72, 5.6, 6.6, 7.4], "bonds_at_the_saddle": "C–H 1.45 Å", "log10_prefactor": 12.9}], "CH2CHCH2*": [{"step": "CH2CHCH2* → CH2CHCH* + H*", "rev-vdW-DF2": [-0.13, 0.35, 10.2, 10.6, 10.9], "r²SCAN+rVV10": [-0.21, 0.31, 10.6, 10.9, 11.2], "optB88-vdW": [-0.04, 0.44, 9.2, 9.8, 10.2], "RPBE": [0.02, 0.48, 8.7, 9.4, 9.9], "bonds_at_the_saddle": "C–H 1.62 Å", "log10_prefactor": 13.7}]}, "the_precursor_alone": {"about": "One dose and purge of the precursor on the clean face at 400 °C, in rev-vdW-DF2's simulation.", "gases_given_off_less_taken_up_per_nm2": {"H2(g)": 10, "Rh(CH2CHCH2)3(g)": -1.4, "C2H2(g)": 0.43}, "left_on_each_nm2": {"C*": 12}, "one_of_its_routes": "Rh(CH2CHCH2)3(g) → Rh(s) + 15/2 H2(g) + 9 C*", "steps": [{"step": "Rh(CH2CHCH2)3(g) → Rh(CH2CHCH2)3*", "values": "as above"}, {"step": "Rh(CH2CHCH2)3* → Rh(CH2CHCH2)2* + CH2CHCH2*, with no saddle by assumption", "values": "as above"}, {"step": "Rh(CH2CHCH2)2* → Rh(CH2CHCH2)* + CH2CHCH2*", "values": "as above"}, {"step": "Rh(CH2CHCH2)* → Rh* + CH2CHCH2*", "values": "as above"}, {"step": "CH2CHCH2* → CH2CHCH* + H*", "times": "3", "values": "as above"}, {"step": "CH2CHCH* → CH2CCH* + H*", "times": "3", "rev-vdW-DF2": [-0.34, 0.24, 11.4, 11.7, 11.9], "r²SCAN+rVV10": [-0.38, 0.25, 11.3, 11.6, 11.8], "optB88-vdW": [-0.31, 0.29, 10.9, 11.3, 11.6], "RPBE": [-0.32, 0.26, 11.2, 11.5, 11.8], "bonds_at_the_saddle": "C–H 1.56 Å", "log10_prefactor": 13.8}, {"step": "CH2CCH* → CHCCH* + H*", "times": "3", "rev-vdW-DF2": [0.21, 0.82, 6.1, 7.3, 8.2], "r²SCAN+rVV10": [0.14, 0.79, 6.4, 7.6, 8.5], "optB88-vdW": [0.29, 0.93, 4.9, 6.4, 7.4], "RPBE": [0.32, 0.93, 4.9, 6.4, 7.4], "bonds_at_the_saddle": "C–H 1.43 Å", "log10_prefactor": 14.6}, {"step": "CHCCH* → CHC* + CH*", "times": "3", "rev-vdW-DF2": [-0.73, 0.86, 4.3, 5.8, 6.9], "r²SCAN+rVV10": [-0.85, 0.86, 4.3, 5.8, 6.9], "optB88-vdW": [-0.63, 0.95, 3.4, 5.1, 6.3], "RPBE": [-0.68, 0.93, 3.6, 5.2, 6.4], "bonds_at_the_saddle": "C–C 1.79 Å", "log10_prefactor": 13.4}, {"step": "CHC* → C2* + H*", "times": "3", "values": "as above"}, {"step": "C2* → 2 C*", "times": "3", "values": "as above"}, {"step": "CH* → C* + H*", "times": "3", "rev-vdW-DF2": [-0.2, 0.64, 7.6, 8.6, 9.3], "r²SCAN+rVV10": [-0.31, 0.61, 8.0, 9.0, 9.6], "optB88-vdW": [-0.14, 0.74, 6.7, 7.8, 8.7], "RPBE": [-0.11, 0.73, 6.7, 7.9, 8.7], "bonds_at_the_saddle": "C–H 1.39 Å", "log10_prefactor": 14.3}, {"step": "2 H* → H2*, with no saddle by assumption", "times": "15/2", "note": "Many starts of H2* fell apart as they relaxed on the learned potential PET-MAD, so the simulation lets it split and rejoin with no saddle, beside any path that has one. DFT didn't test that.", "reaction_energy_eV": {"rev-vdW-DF2": 0.99, "r²SCAN+rVV10": 1.2, "optB88-vdW": 0.89, "RPBE": 0.8}}, {"step": "H2* → H2(g)", "times": "15/2", "rev-vdW-DF2": [0.05, 0.05, 11.3, 11.2, 11.2], "r²SCAN+rVV10": [0.08, 0.08, 11.0, 11.0, 11.0], "optB88-vdW": [0.07, 0.07, 11.1, 11.1, 11.1], "RPBE": [-0.05, 0.0, 12.4, 12.1, 11.9], "log10_prefactor": 11.7}, {"step": "Rh* → Rh(s)", "values": "as above"}]}, "by_thermodynamics": {"about": "Each reactant's most favourable overall reaction by itself or with the film, whatever its rate, among the calculated solids and this network's gases, by rev-vdW-DF2's free energy at 300 °C.", "Rh(CH2CHCH2)3": {"reaction": "Rh(CH2CHCH2)3(g) → Rh(s) + 21/4 C(s) + 15/4 CH4(g)", "electronic energy, and free energy at 200, 300 and 400 °C with each gas at 1 bar, in eV": {"rev-vdW-DF2": [-5.27, -6.95, -7.27, -7.58], "r²SCAN+rVV10": [-5.4, -7.09, -7.41, -7.71], "optB88-vdW": [-5.31, -6.99, -7.31, -7.62], "RPBE": [-4.77, -6.46, -6.78, -7.08]}, "agreement": "The functionals agree on the sign at 300 °C, where they differ by up to 0.63 eV, or 9% of its mean size."}, "CH3OH": {"reaction": "CH3OH(g) → 1/4 CO2(g) + 3/4 CH4(g) + 1/2 H2O(g)", "electronic energy, and free energy at 200, 300 and 400 °C with each gas at 1 bar, in eV": {"rev-vdW-DF2": [-0.68, -0.99, -1.04, -1.09], "r²SCAN+rVV10": [-0.7, -1.01, -1.06, -1.11], "optB88-vdW": [-0.68, -0.99, -1.04, -1.1], "RPBE": [-0.78, -1.09, -1.15, -1.2]}, "agreement": "The functionals agree on the sign at 300 °C, where they differ by up to 0.11 eV, or 10% of its mean size."}}, "decomposition_in_the_gas": {"method": "Single points in Gaussian bases in our DFT code, on PBE0-D3(BJ) structures, for the single steps that a search with the learned potential OrbMol-v2 found likeliest. Saddles have transition-state theory's rates, and bonds that break without one a ceiling, from rejoining at every collision. The rates are for 10 Pa of the vapour in 100 Pa of N2, and are forward ones alone, so less is lost where the products rejoin. Surfaces, chains and routes of several steps aren't counted, and can be far faster. Against 5 measured rates of silanes' and aluminium alkyls' eliminations at high pressure, the rates were off by a mean factor of 18.1 in ωB97M-V, 19.8 in PBE0-D3(BJ) and 86.0 in r²SCAN-D4. As free-energy barriers, in ωB97M-V, 8 differences between them of over 0.2 eV (0.68 on average) were 29% off, and 100% had the right sign. So ωB97M-V missed our pass mark (tenfold, with differences under 50% off and 85% right in sign). No transition metal's rate was checked, nor the slowing at low pressure. These rates aren't in the simulation.", "Rh(CH2CHCH2)3": {"fastest_at_400_°C": "Rh(CH2CHCH2)3 → Rh(CH2CHCH2)2 + CH2CHCH2", "doubts": ["Some of these results are doubtful; see the notes after them."], "log10 of a ceiling on the calculated channels' forward rate per second at 200, 300 and 400 °C": {"ωB97M-V": [-1.8, 1.6, 3.9], "PBE0-D3(BJ)": [-2.3, 1.6, 4.2], "r²SCAN-D4": [-3.0, 1.0, 3.7], "ωB97M(2)": [-7.4, -2.7, 0.6], "CCSD(T)": [-5.3, -1.0, 2.1]}, "notes_on_the_results": {"doubts": ["The total lacks Rh(CH2CHCH2)3 → RhH(CH2CHCH2)2 + CH2CCH2, which has no rate but may be faster.", "ωB97M-V's energy of Rh(CH2CHCH2)3 → Rh(CH2CHCH2)2 + CH2CHCH2 is 34 kJ/mol below CCSD(T)'s 261 (both electronic), so the main value is unsure.", "The energy of Rh(CH2CHCH2)3 → Rh(CH2CHCH2)2 + CH2CHCH2 by ωB97M(2) lies 51 kJ/mol outside the other functionals' 221 to 227 (all electronic). Either side may be wrong."]}}, "CH3OH": {"fastest_at_400_°C": "CH3OH → CH3 + OH", "log10 of a ceiling on the calculated channels' forward rate per second at 200, 300 and 400 °C": {"ωB97M-V": [-27.2, -20.1, -15.0], "PBE0-D3(BJ)": [-26.3, -19.3, -14.4], "r²SCAN-D4": [-24.5, -17.9, -13.2], "ωB97M(2)": [-27.5, -20.3, -15.2], "CCSD(T)": [-26.8, -19.7, -14.8]}}}}, "simulated_growth": {"about": "Simulated every 25 °C. Growth is the metal's atoms a nm² in the last cycle, and counts from 0.15. It's unlimited, as in chemical vapour deposition, if it's over 30 or if a dose of the precursor by itself still deposits over a quarter as much after 200 to 1,900 s of it, on the shared steps, which lack any traps or routes that this cycle's add. That deposit may then still be changing, by tenfold or more. What one reactant deposits otherwise is named at about that share, and etching is a net loss of the metal. Such rates assume an endless supply of gas. Self-limited growth needn't be saturated, since the cycle may clear the residues that stop a reactant by itself. A window is where growth is self-limited, the metal's share of the deposit is within 9 at.% of the film's, the precursor doesn't go on depositing with its residues, and no foreign solid is named. One is named only if it's favoured at the end of every dose (in unlimited growth, of the precursor's), among the elements and the incomplete set of compounds, nearly all binary, that were calculated. The face also has to hold over one atom a nm² of each of its foreign elements, even if only in whole ligands, so a solid may be favoured within a window too. Of several, the one that gains most for each of its atoms is named, though another may be more stable. All four functionals put every checked deposition from a halide, a carbonyl or RuO4 too far uphill, by about half of its enthalpy's mean size, so a lack of growth, or etching, may be false even where they agree.", "doubt": "As the precursor lands, a ligand already lets go of much of its hold on the metal, so its binding includes that, and its first barriers aren't those of the whole molecule. Whether a search finds such a form is partly chance, and can make similar precursors' binding differ by over 2 eV. The precursor's carbon has no sink in the model's main runs, so any that stays shuts the face, and limits the growth by assumption. A lack of deposition by the precursor alone, or a window's upper end, is therefore no sign that it's stable. In the other limit, if its carbon can also become graphite with no barrier, which may be too easy, the precursor alone first goes on depositing at 200 °C in rev-vdW-DF2. Only bare C atoms and chains become graphite, so any other fragments can jam the face, and delay that by over 100 K. Near or below the simulated amounts of C*, DFT's layers rebuild the face or react, so their saturation is unsure, and a real face may go on reacting.", "rev-vdW-DF2": {"outcomes": {"50 to 650 °C": "no growth of Rh, with solid C favoured"}, "°C": [100, 150, 200, 250, 300, 350, 400], "Rh in a cycle": [0, 0, 0, 0, 0, 0, 0], "Rh from the precursor alone, with no sink for its carbon": [0, 0, 0, 0, 0, 0, 0], "Rh from the precursor alone, if its residues can form solids, and its carbon graphite, with no barrier": [0, 0.0082, 0.92, 5.9, 56, 530, 3700], "C left in broken ligands by its first dose": [13, 13, 13, 13, 13, 12, 12], "at_400_°C_where_the_cycles_give_no_growth": {"left_on_each_nm2": {"C*": 12}}}, "r²SCAN+rVV10": {"outcomes": {"50 to 650 °C": "no growth of Rh, with solid C favoured"}, "°C": [100, 150, 200, 250, 300, 350, 400], "Rh in a cycle": [0, 0, 0, 0, 0, 0, 0], "Rh from the precursor alone, with no sink for its carbon": [0, 0, 0, 0, 0, 0, 0], "Rh from the precursor alone, if its residues can form solids, and its carbon graphite, with no barrier": [0, 0.011, 0.67, 6.7, 66, 610, 4200], "C left in broken ligands by its first dose": [13, 13, 13, 13, 13, 13, 12], "at_400_°C_where_the_cycles_give_no_growth": {"left_on_each_nm2": {"C*": 12}}}, "optB88-vdW": {"outcomes": {"50 to 650 °C": "no growth of Rh, with solid C favoured"}, "°C": [100, 150, 200, 250, 300, 350, 400], "Rh in a cycle": [0, 0, 0, 0, 0, 0, 0], "Rh from the precursor alone, with no sink for its carbon": [0, 0, 0, 0, 0, 0, 0], "Rh from the precursor alone, if its residues can form solids, and its carbon graphite, with no barrier": [0.012, 0.01, 0.73, 6.6, 64, 600, 4200], "C left in broken ligands by its first dose": [13, 13, 13, 13, 13, 12, 12], "at_400_°C_where_the_cycles_give_no_growth": {"left_on_each_nm2": {"C*": 12}, "most_limiting_step": "C2H2* → C2H2(g), in the dose and purge of CH3OH. Its barrier on the bare face is 3.20 eV. Made ten times faster both ways, it raises the growth a few cycles later from 4.4e-05 to 0.00025, the most of 32 tried that pile up no residue. Over the last 20 of 200 more cycles the mean growth is 0.00034 with that haste, and 4.4e-05 without."}}, "RPBE": {"outcomes": {"50 to 650 °C": "no growth of Rh, with solid C favoured"}, "°C": [100, 150, 200, 250, 300, 350, 400], "Rh in a cycle": [0, 0, 0, 0, 0, 0, 0], "Rh from the precursor alone, with no sink for its carbon": [0, 0, 0, 0, 0, 0, 0], "Rh from the precursor alone, if its residues can form solids, and its carbon graphite, with no barrier": [0, 0, 0.26, 3.8, 30, 360, 1900], "C left in broken ligands by its first dose": [10, 10, 10, 10, 9.2, 8.6, 8.2], "at_400_°C_where_the_cycles_give_no_growth": {"left_on_each_nm2": {"C*": 8.2}}}, "rev-vdW-DF2, if every adsorbate crowds every other": {"50 to 650 °C": "no growth of Rh, with solid C favoured"}}, "one_simulated_cycle": {"about": "Cycle 100 of rev-vdW-DF2's simulation at 400 °C, on each nm². Only the largest amounts are given.", "doses": [{"dose": "Rh(CH2CHCH2)3", "gases_given_off_less_taken_up": {}, "left_after_its_purge": {"C*": 12}}, {"dose": "CH3OH", "gases_given_off_less_taken_up": {"H2(g)": 0.22, "CH3OH(g)": -0.18, "HCHO(g)": 0.15, "CO(g)": 0.037}, "left_after_its_purge": {"C*": 12}}]}, "simulated_window_up_to_400_°C": {"rev-vdW-DF2": "none", "r²SCAN+rVV10": "none", "optB88-vdW": "none", "RPBE": "none", "agreement": "No functional has one.", "rev-vdW-DF2, if every adsorbate crowds every other": "none"}}